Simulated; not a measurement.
{"formula": "CdGa2I2Br2", "space_group": "C2/m", "property": "refractive index and optical absorption", "method": {"name": "r²SCAN+rVV10 by independent particles, moved to HSE06's gap, without excitons, local fields, phonons or spin–orbit coupling", "program": "dft", "known_error": "In our tests on 54 crystals with direct gaps over 1.2 eV, it missed the refractive index measured below the gap by 3% on average, while Abbe numbers were about a quarter too high, and absorption near the edge was often only half the measured."}, "notes": ["Local fields would lower the index and the absorption most for light polarised perpendicular to its layers. In our tests on four layered semiconductors, that index less the one within the layers was 0.2 to 0.6 too high, so a large birefringence may be half the real one, and a small one many times too small or of the wrong sign. If p, d or f levels of I form a band edge, spin–orbit coupling mixes them, which can brighten a weak or forbidden transition, though not one that parity forbids, and can shrink the spread between polarisations.", "The onsets share the error of HSE06's gap. In our tests on 31 oxides and halides of Zn, Cd, Ga, In, Ge, Sn or Sb, HSE06's gap was nearly always narrower than the measured one, by 0.55 eV on average.", "Coordinates of k are in the reciprocal axes of the conventional cell.", "The remaining notes are on the crystal's structure and ground state.", "The gap of a halide in r²SCAN+rVV10 is typically 25 to 35% too narrow, by our tests."], "caution": "Some of these results are doubtful; see the notes after them.", "structure": {"cell": {"a": 14.702, "b": 4.237, "c": 8.441, "beta": 120.39}, "sites": [["Cd", "2a", 0, 0, 0], ["Ga", "4i", 0.1308, 0, 0.5391], ["I", "4i", 0.4513, 0, 0.1933], ["Br", "4i", 0.2101, 0, 0.2892]], "relaxed_in": "r²SCAN+rVV10", "starting_structure": "a calculated one from the Alexandria database"}, "values": {"refractive_index_at_long_wavelengths": 2.38, "electronic_permittivity": 5.69, "refractive_index_at_589_nm": 2.57, "refractive_index_at_589_nm_by_polarisation": {"at 55° from c": 2.51, "at 25° from a": 2.59, "along b": 2.61}, "birefringence_at_long_wavelengths": 0.07, "birefringence_at_589_nm": 0.097, "abbe_number": null, "onset_of_direct_absorption_at_1_per_μm_eV": 2.87, "onset_above_band_gap_eV": 0.32, "onset_of_direct_absorption_at_10_per_μm_eV": 3.19, "direct_absorption_at_589_nm_per_μm": 0, "efficiency_of_an_ideal_solar_cell_0.5_μm_thick_by_direct_absorption_percent": 5.2}, "ground_state": {"method": "r²SCAN+rVV10", "program": "dft", "energy_above_hull_meV_per_atom": 91, "magnetic_order": "none"}, "notes_on_the_results": {"notes": ["Every transition is moved up by 0.41 eV, which makes the least direct gap 2.84 eV, as in HSE06. The band gap in HSE06 is 2.55 eV, and without phonons nothing is absorbed between the two.", "The transition across r²SCAN+rVV10's least direct gap, at a point near k = (0, 0.31, 0), is weak: its Kane energy 2|p|²/m is 0.41 eV, as a mean over polarisations. The first transition at that point whose mean Kane energy is 1 eV or more lies 0.34 eV higher.", "Some polarisation reaches 1 per μm at 2.84 eV, and at 3.12 eV all of them do, a spread of 0.28 eV. The first polarisation lies at 7° from a and the last at 17° from c, 84° apart.", "Up to 10 eV, the mean ε₂, smoothed by 0.1 eV, has peaks of 4.3 at 3.7 eV, 10 at 4.8 eV and 4.2 at 8.8 eV.", "The mean index rises by 0.1837 from 656 to 486 nm, for an Abbe number of 8.6, which doesn't count, since with phonons the crystal would absorb some of that light across its indirect gap.", "Sunlight (AM1.5G) offers 5.6 mA/cm² above the band gap of 2.55 eV, of which a film 500 nm thick on a mirror, with no reflection at its front, absorbs 2.6 by direct transitions. With only the radiative loss of a perfect absorber with that gap, a film's efficiency would be 5.2%.", "Spin–orbit coupling, which is left out, narrows the least direct gap by 0.06 eV, and may move the onsets by as much."]}, "run_times": {"this_property": ["HSE06 single point with band energies (7 atoms, 54 k-points, bands at 10 k-points): 21 s on 16 vCPUs (Intel Xeon).", "r²SCAN+rVV10 single point with independent-particle optics (7 atoms, 80 k-points, 20-point k-mesh for the optics, 87 bands, k·p interpolation between the k-points): 67 s on 4 vCPUs (Intel Xeon).", "r²SCAN+rVV10 single point with independent-particle optics (7 atoms, 80 k-points, 1 k-point for the optics, 15 empty bands): 36 s on 4 vCPUs (Intel Xeon).", "Together these used 12 vCPU-minutes."]}}